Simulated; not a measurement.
{"step": "PF* → F* + P*", "face": "Rh(100)", "about": "Part of a network of reactions for the thermal atomic layer deposition of Rh on itself. The slab was cut from the crystal at rev-vdW-DF2's lattice (a = 3.811 Å), and is 7.6 Å thick, with its lowest 60% of atoms held. In rev-vdW-DF2 its surface energy is 14% above that of the lowest face that was tried, (111). In rev-vdW-DF2's tests of this slab with Cl, CO and an adatom, a finer k-mesh than the energies' moved an energy of adsorption by up to 0.01 eV (0.6%), a wider cell (where the site was the same) by 0.007 eV (0.4%), and more held layers by 0.02 eV (1.1%), where the percentages are of those energies' mean size.", "method": "Plane-wave PAW DFT in our DFT code. rev-vdW-DF2 made the structures and vibrations, from starts that learned potentials proposed, and r²SCAN+rVV10, optB88-vdW and RPBE are single points on those structures. optB88-vdW is close kin to rev-vdW-DF2, so their agreement shows little, and RPBE has no dispersion, so it binds large fragments too weakly. A star marks what is adsorbed. Each fragment is alone in its cell on a clean face, where a film that grows is crowded and rough. Energies are electronic, with no zero-point energy unless they say so. The slab is Rh80, with its lowest 48 atoms held, in a cell of 1.16 nm² by 22.5 Å, with a dipole correction. Its k-mesh is 2×2 shifted for structures and 3×3 for energies, which are extrapolated from a Gaussian smearing of 0.2 eV. Each energy had a search for lower electronic states. rev-vdW-DF2's also tested for a magnet, and the other methods have spin only where it found one. Wavenumbers are with the slab held still, so by the reduced mass the stretch of a bond to one of its atoms is too low, by up to about half where that atom is much the lighter. Reactants and products are each at their lowest found, and apart, from runs that aren't among those timed here. Atoms count as bonded within 1.22 times the sum of their covalent radii plus 0.1 Å, and hollows of different stacking aren't told apart.", "search": "The learned potential PET-MAD began 18 scans and 40 guesses with the bonds half made, and refined the lowest, which it also tried at 24 other places. Another learned potential climbed from 32 copies of the lowest tops. DFT tried 2 of the lowest paths, and a lower one may exist. Moves between sites and conformers are taken to be faster than the step. One calculator jumped between all these structures, which is the likely cause of any warning on its trajectory's energy.", "known_errors": ["Against 15 barriers of small molecules on Ru, Rh, Ir and NiAl, derived from measurements (three are those of functionals that match molecular beams, one of them RPBE), the mean absolute error was 0.41 eV (46% of the mean size) in rev-vdW-DF2, 0.50 (55%) in r²SCAN+rVV10, 0.35 (39%) in optB88-vdW and 0.16 (18%) in RPBE. On average rev-vdW-DF2 put the 7 from the gas 0.56 eV (77%) too low, the 5 splittings on the surface 0.29 eV (31%) too low and the 3 recombinations 0.28 eV (22%) too high. In rev-vdW-DF2, 29 differences between them of over 0.2 eV (0.87 on average) were 58% off, and 86% had the right sign. So rev-vdW-DF2 missed our pass mark (0.2 eV and 25%, with differences under 50% off and 85% right in sign). RPBE met it. Trends between faces are barely tested. No measured case had a halogen, a precursor or a large ligand, or was on Mo or a silicide.", "A random 162 steps were searched again on PET-MAD alone, about three times as hard and from another seed. In rev-vdW-DF2 its top was over 0.1 eV lower (about 14% of a typical barrier) in 24, and that much higher in 11. Only 10 of the lower ones were converged saddles that lead to the products, and those were at most 0.5 eV lower.", "As a test of the program alone, VASP made r²SCAN+rVV10 single points on the same structures for 1099 steps of smaller fragments without spin. Its barriers differed from our DFT code's by a mean 0.004 eV (0.6% of their mean size), and by at most 0.03."], "outcome": "The top is a saddle that was converged on DFT's forces, with a negative curvature along its mode. DFT relaxations from its two sides gave the structures before and after it. Those could stop at 0.05 eV/Å, so either may be a shelf and no true minimum.", "top_above_the_reactants_eV": {"rev-vdW-DF2": 1.37, "r²SCAN+rVV10": 1.52, "optB88-vdW": 1.33, "RPBE": 1.42, "range": "0.19 eV, 13% of their mean size (0.19 eV without RPBE)"}, "reaction_energy_eV": {"rev-vdW-DF2": 0.43, "r²SCAN+rVV10": 0.34, "optB88-vdW": 0.37, "RPBE": 0.54, "range": "0.20 eV, 48% of their mean size (0.09 eV without RPBE)", "signs": "agree"}, "rates": {"about": "By transition-state theory, at kT/h over the highest in free energy of the top and the two sides, with no tunnelling, diffusion or count of equivalent paths. Where two fragments meet, a constant is per site, and is to be multiplied by both coverages. The adsorbate's atoms vibrate harmonically on a rigid slab, with imaginary modes and those under 50 cm⁻¹ raised to that, which understates the entropy of what is loosely bound.", "°C": [200, 300, 400], "forward": {"rev-vdW-DF2_zero_point_change_to_the_top_eV": -0.04, "rev-vdW-DF2_prefactor_over_the_top_at_300_°C_per_s": "8.2e+12", "log10_rate_constant_per_s": {"rev-vdW-DF2": [-1.3, 1.2, 3.0], "r²SCAN+rVV10": [-2.9, -0.1, 1.9], "optB88-vdW": [-0.9, 1.6, 3.3], "RPBE": [-1.8, 0.8, 2.6], "range": [2.0, 1.7, 1.4], "range_without_RPBE": [2.0, 1.7, 1.4]}}, "backward": {"rev-vdW-DF2_zero_point_change_to_the_top_eV": -0.02, "rev-vdW-DF2_prefactor_over_the_top_at_300_°C_per_s": "6.6e+12", "log10_rate_constant_per_s": {"rev-vdW-DF2": [2.9, 4.6, 5.9], "r²SCAN+rVV10": [0.5, 2.6, 4.2], "optB88-vdW": [2.7, 4.5, 5.8], "RPBE": [3.6, 5.2, 6.4], "range": [3.1, 2.6, 2.2], "range_without_RPBE": [2.4, 2.0, 1.7]}}}, "in_rev-vdW-DF2": {"apart": {"PF*": "P to 4 Rh", "F*": "F to 2 Rh", "P*": "P to 4 Rh"}, "along_the_path": {"before": {"eV_against_the_top_on_the_structures_mesh": -1.33, "parting_F1–P2_Å": 1.6, "bonded": "P to 4 Rh"}, "top": {"eV_against_the_top_on_the_structures_mesh": 0.0, "parting_F1–P2_Å": 2.15, "bonded": "F to 1 Rh; P to 4 Rh"}, "after": {"eV_against_the_top_on_the_structures_mesh": -0.79, "parting_F1–P2_Å": 3.39, "bonded": "F to 2 Rh; P to 4 Rh"}}, "at_the_top": {"bonds_to_the_slab_Å": {"F1–Rh(s)": [2.11], "P2–Rh(s)": [2.29, 2.29, 2.29, 2.36]}, "own_bonds_Å": {"F1–P2": 2.15}, "bader_charge_e": -0.27, "bader_charges_e": {"F1": -0.6, "P2": 0.33}, "work_function_eV": {"clean": 5.37, "with_it": 5.7}, "d_band_centre_of_the_bonded_atoms_when_clean_eV": -1.69, "largest_move_of_a_slab_atom_Å": 0.18, "wavenumbers_cm-1": "157i 79 224 253 279 373", "structure_Å": "F1 0.00 0.00 2.24; P2 1.37 1.37 1.30; Rh(s) -0.08 -0.09 0.14; Rh(s) -0.02 2.72 0.09; Rh(s) 2.74 2.74 0.07; Rh(s) 2.72 -0.02 0.09"}}, "run_times": ["a search for a fragment's poses with the learned potential PET-MAD (82 atoms): 150 s on 16 vCPUs (AMD EPYC).", "a search for a step's saddles with the learned potential PET-MAD (82 atoms): 1,183 s on 16 vCPUs (AMD EPYC).", "rev-vdW-DF2 search for a saddle and its ends in our DFT code, with the learned potential PET-MAD choosing the steps, 2 runs (82 atoms): 1,160 to 2,143 s each on 16 vCPUs (Intel Xeon).", "rev-vdW-DF2 relaxation of a slab in our DFT code (80 atoms): 67 s on 16 vCPUs (Intel Xeon).", "rev-vdW-DF2 single point on a slab in our DFT code, with a search for lower electronic states, 3 runs (80 to 82 atoms): 26 to 531 s each on 16 vCPUs (AMD EPYC).", "r²SCAN+rVV10 single point on a slab in our DFT code, with a search for lower electronic states, 2 runs (80 to 82 atoms): 277 to 309 s each on 16 vCPUs (Intel Xeon).", "optB88-vdW single point on a slab in our DFT code, with a search for lower electronic states, 2 runs (80 to 82 atoms): 94 to 98 s each on 16 vCPUs (Intel Xeon).", "RPBE single point on a slab in our DFT code, with a search for lower electronic states, 2 runs (80 to 82 atoms): 41 to 72 s each on 16 vCPUs (Intel Xeon).", "searches for saddles and their ends with a learned potential, and not DFT (82 atoms): 15 s on one shared H100.", "rev-vdW-DF2 force constants of an adsorbate by finite differences in our DFT code (82 atoms): 252 s on 16 vCPUs (AMD EPYC)."]}